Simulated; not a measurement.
{"formula": "TaRh6Pt2", "space_group": "C2/m", "property": "orbital make-up of the electronic states", "method": {"name": "r²SCAN, with Löwdin's projections of the states", "program": "our DFT code", "known_error": "In our tests on 61 crystals, our DFT code and VASP agreed within 0.05 eV on a centre and 1 point on a share nine times in ten, but another choice of orbitals often changes a share by 10 to 60% of itself, and typically moves a centre by 0.1 eV, or by 0.3 for an early metal's d and 0.7 for a metal's p."}, "notes": ["Our DFT code projects the states on free atoms' orbitals, made orthogonal by Löwdin's method, and our own script averages over energy, so counts and shares are approximate.", "A shell's centre is the mean energy of the middle 80% of its filled states, over all its element's atoms, and its marks are the means around their 10% and 90% points. Its count includes its share of the bonds, so a formally empty shell has one too.", "Energies are from the Fermi level, and states are counted down to −12 eV, or −17 for Ta 5d. A shell may have gaps between its marks, so its centre is a mean and needn't be a level. Weight in a distant band can pull a mark far out, and the centre too.", "Densities of states are of both spins, and are converged to about 5%, except beside narrow peaks and in dips. Those at the Fermi level are averaged over about 0.1 eV, so beside a steep edge they take in its tail.", "The rest of the states lies in shells that aren't named, such as most elements' outer s, or in no orbital, as between the atoms. Most metals' empty p shells aren't projected on, so their neighbours' counts and shares take in part of that weight.", "These states are calculated without spin–orbit coupling, which would split Pt 5d and Ta 5d."], "values": {"filled_shells": {"Ta 5d": {"electrons_per_atom": 3.7, "centre_eV": -3.35, "lower_mark_eV": -6.0, "upper_mark_eV": -0.7}, "Rh 4d": {"electrons_per_atom": 8.2, "centre_eV": -2.85, "lower_mark_eV": -5.5, "upper_mark_eV": -0.6}, "Pt 5d": {"electrons_per_atom": 8.8, "centre_eV": -3.97, "lower_mark_eV": -5.8, "upper_mark_eV": -1.1}}, "states_at_the_fermi_level_per_eV_per_atom": 1.02, "mean_states_per_eV_per_atom_in_ranges_from_the_fermi_level": {"−1.5 to 0 eV": 1.24, "−0.3 to 0 eV": 1.15, "0 to 0.3 eV": 1.03, "0 to 1.5 eV": 0.75}, "shares_at_the_fermi_level_percent": {"Rh 4d": 73, "Pt 5d": 17, "Ta 5d": 4, "the rest": 6}, "states_at_the_fermi_level_per_eV_per_atom_of_its_element": {"Ta 5d": 0.32, "Rh 4d": 1.12, "Pt 5d": 0.78}}, "structure": {"cell": {"a": 8.627, "b": 3.867, "c": 8.175, "beta": 107.92}, "sites": [["Ta", "2a", 0, 0, 0], ["Rh", "4i", 0.0021, 0, 0.3319], ["Rh", "4i", 0.3351, 0, 0.1145], ["Rh", "4i", 0.3389, 0, 0.4491], ["Pt", "4i", 0.3333, 0, 0.7774]], "relaxed_in": "r²SCAN", "starting_structure": "a calculated one from the Alexandria database"}, "ground_state": {"method": "r²SCAN", "program": "our DFT code", "energy_above_hull_meV_per_atom": 37, "magnetic_order": "none"}, "notes_on_the_results": {"notes": ["Within 1.5 eV of the Fermi level the density of states, per eV and atom and averaged over about 0.1 eV, is highest (1.43) at the lower end of that range. Within 1.5 eV of the Fermi level it is lowest (0.48) at +1.00 eV."]}, "run_times": {"this_property": ["Our DFT code, r²SCAN single point with density of states (9 atoms, 500 k-points, 3,249-point k-mesh for the density of states): 44 s on 16 vCPUs (AMD EPYC)."]}}